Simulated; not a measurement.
{"formula": "C22H26CdN8O6", "space_group": "P-1", "property": "electric field gradients and quadrupole couplings", "method": {"name": "r²SCAN+rVV10", "program": "dft", "known_error": "In our tests on 74 crystals, 83 quadrupole couplings of various elements lay typically 10% from the measured ones, and within 25% four times in five, though small ones can be far off."}, "notes": ["The gradients are for atoms at rest. Vzz is the tensor's principal value of largest size. A coupling is the size of eQVzz/h, for the isotope's tabulated quadrupole moment Q (Stone, IAEA, INDC(NDS)-0833, 2021). A site's number counts its element's sites in the structure's order.", "Our tests had no ²H, and no ¹⁴N in a molecule. Where water or a CH₃, NH₃ or NH₄ group turns, a measured coupling is an average, and can be far smaller.", "The remaining notes are on the crystal's structure and ground state.", "In a crystal of molecules, the gap in r²SCAN+rVV10 was typically 35 to 45% narrower than by G₀W₀ in our tests."], "caution": "Some of these results are doubtful; see the notes after them.", "structure": {"cell": {"a": 7.92, "b": 8.931, "c": 9.588, "alpha": 111.59, "beta": 112.72, "gamma": 93.4}, "sites": [["Cd", "1a", 0, 0, 0], ["C", "2i", 0.1057, 0.7357, 0.7119], ["C", "2i", 0.2359, 0.6182, 0.7005], ["C", "2i", 0.2512, 0.8566, 0.4593], ["C", "2i", 0.2683, 0.74, 0.9816], ["C", "2i", 0.2556, 0.7049, 0.3493], ["C", "2i", 0.3677, 0.8934, 0.1404], ["C", "2i", 0.3849, 0.6879, 0.8814], ["C", "2i", 0.4138, 0.6373, 0.3893], ["C", "2i", 0.4112, 0.9374, 0.6104], ["C", "2i", 0.43, 0.1301, 0.3471], ["C", "2i", 0.4279, 0.2822, 0.4586], ["O", "2i", 0.1307, 0.1182, 0.8626], ["O", "2i", 0.1481, 0.3756, 1.0134], ["O", "2i", 0.234, 0.3144, 0.8139], ["N", "2i", 0.0883, 0.7596, 0.8671], ["N", "2i", 0.1706, 0.2707, 0.8978], ["N", "2i", 0.2948, 0.0211, 0.1899], ["N", "2i", 0.4564, 0.087, 0.745], ["H", "2i", -0.016, 0.668, 0.8423], ["H", "2i", 0.033, 0.3098, 0.3939], ["H", "2i", 0.1692, 0.8551, 0.7259], ["H", "2i", 0.1298, 0.9096, 0.4277], ["H", "2i", 0.1356, 0.6373, 0.2287], ["H", "2i", 0.1616, 0.4927, 0.6634], ["H", "2i", 0.2348, 0.6397, 0.0135], ["H", "2i", 0.2943, 0.6162, 0.6139], ["H", "2i", 0.308, 0.3367, 0.4275], ["H", "2i", 0.3709, 0.1682, 0.7581], ["H", "2i", 0.4109, 0.5194, 0.2986], ["H", "2i", 0.4864, 0.796, 0.9095], ["H", "2i", 0.4606, 0.5975, 0.911]], "relaxed_in": "r²SCAN+rVV10", "starting_structure": "a measured one from the Crystallography Open Database"}, "values": {"sites": {"Cd": {"Vzz_1e21_V_per_m2": 12.9, "asymmetry": 0.93}, "C1": {"Vzz_1e21_V_per_m2": 3.0, "asymmetry": 0.25}, "C2": {"Vzz_1e21_V_per_m2": 0.79, "asymmetry": 0.93}, "C3": {"Vzz_1e21_V_per_m2": 2.26, "asymmetry": 0.31}, "C4": {"Vzz_1e21_V_per_m2": 2.41, "asymmetry": 0.7}, "C5": {"Vzz_1e21_V_per_m2": 2.68, "asymmetry": 0.02}, "C6": {"Vzz_1e21_V_per_m2": -2.38, "asymmetry": 0.64}, "C7": {"Vzz_1e21_V_per_m2": 1.24, "asymmetry": 0.59}, "C8": {"Vzz_1e21_V_per_m2": 2.62, "asymmetry": 0.02}, "C9": {"Vzz_1e21_V_per_m2": -2.67, "asymmetry": 0.1}, "C10": {"Vzz_1e21_V_per_m2": -2.27, "asymmetry": 0.21}, "C11": {"Vzz_1e21_V_per_m2": 2.35, "asymmetry": 0.28}, "O1": {"Vzz_1e21_V_per_m2": 21.8, "asymmetry": 0.7, "isotope": "17O", "quadrupole_coupling_size_MHz": 13.5, "highest_NQR_line_MHz": 3.75}, "O2": {"Vzz_1e21_V_per_m2": 21.1, "asymmetry": 0.92, "isotope": "17O", "quadrupole_coupling_size_MHz": 13.1, "highest_NQR_line_MHz": 3.5}, "O3": {"Vzz_1e21_V_per_m2": 21.5, "asymmetry": 0.85, "isotope": "17O", "quadrupole_coupling_size_MHz": 13.3, "highest_NQR_line_MHz": 3.62}, "N1": {"Vzz_1e21_V_per_m2": -7.99, "asymmetry": 0.36, "Vzz_axis": "at 65° to the line to its nearest atom, an H", "isotope": "14N", "quadrupole_coupling_size_MHz": 3.95, "highest_NQR_line_MHz": 3.32}, "N2": {"Vzz_1e21_V_per_m2": 0.38, "asymmetry": 0.58, "Vzz_axis": "towards a neighbouring O", "isotope": "14N", "quadrupole_coupling_size_MHz": 0.19, "highest_NQR_line_MHz": 0.17}, "N3": {"Vzz_1e21_V_per_m2": -4.69, "asymmetry": 0.91, "Vzz_axis": "at 51° to its shortest bond (to C)", "isotope": "14N", "quadrupole_coupling_size_MHz": 2.32, "highest_NQR_line_MHz": 2.27}, "N4": {"Vzz_1e21_V_per_m2": -5.39, "asymmetry": 0.46, "Vzz_axis": "at 89° to the line to its nearest atom, an H", "isotope": "14N", "quadrupole_coupling_size_MHz": 2.66, "highest_NQR_line_MHz": 2.3}, "H1": {"Vzz_1e21_V_per_m2": 3.44, "asymmetry": 0.12, "isotope": "2H", "quadrupole_coupling_size_MHz": 0.238, "highest_NQR_line_MHz": 0.185}, "H2": {"Vzz_1e21_V_per_m2": 2.81, "asymmetry": 0.06, "isotope": "2H", "quadrupole_coupling_size_MHz": 0.194, "highest_NQR_line_MHz": 0.149}, "H3": {"Vzz_1e21_V_per_m2": 2.69, "asymmetry": 0.04, "isotope": "2H", "quadrupole_coupling_size_MHz": 0.186, "highest_NQR_line_MHz": 0.141}, "H4": {"Vzz_1e21_V_per_m2": 2.87, "asymmetry": 0.07, "isotope": "2H", "quadrupole_coupling_size_MHz": 0.198, "highest_NQR_line_MHz": 0.152}, "H5": {"Vzz_1e21_V_per_m2": 2.85, "asymmetry": 0.07, "isotope": "2H", "quadrupole_coupling_size_MHz": 0.197, "highest_NQR_line_MHz": 0.151}, "H6": {"Vzz_1e21_V_per_m2": 2.71, "asymmetry": 0.01, "isotope": "2H", "quadrupole_coupling_size_MHz": 0.188, "highest_NQR_line_MHz": 0.141}, "H7": {"Vzz_1e21_V_per_m2": 2.51, "asymmetry": 0.06, "isotope": "2H", "quadrupole_coupling_size_MHz": 0.173, "highest_NQR_line_MHz": 0.133}, "H8": {"Vzz_1e21_V_per_m2": 2.77, "asymmetry": 0.0, "isotope": "2H", "quadrupole_coupling_size_MHz": 0.191, "highest_NQR_line_MHz": 0.144}, "H9": {"Vzz_1e21_V_per_m2": 2.96, "asymmetry": 0.06, "isotope": "2H", "quadrupole_coupling_size_MHz": 0.205, "highest_NQR_line_MHz": 0.157}, "H10": {"Vzz_1e21_V_per_m2": 2.79, "asymmetry": 0.17, "isotope": "2H", "quadrupole_coupling_size_MHz": 0.193, "highest_NQR_line_MHz": 0.153}, "H11": {"Vzz_1e21_V_per_m2": 2.89, "asymmetry": 0.06, "isotope": "2H", "quadrupole_coupling_size_MHz": 0.2, "highest_NQR_line_MHz": 0.153}, "H12": {"Vzz_1e21_V_per_m2": 2.69, "asymmetry": 0.02, "isotope": "2H", "quadrupole_coupling_size_MHz": 0.186, "highest_NQR_line_MHz": 0.14}, "H13": {"Vzz_1e21_V_per_m2": 2.78, "asymmetry": 0.02, "isotope": "2H", "quadrupole_coupling_size_MHz": 0.192, "highest_NQR_line_MHz": 0.145}}}, "ground_state": {"method": "r²SCAN+rVV10", "program": "dft", "energy_above_hull_meV_per_atom": 274, "magnetic_order": "none"}, "notes_on_the_results": {"notes": ["By Löwdin's projections, N1's p orbital along the axis of Vzz holds 1.69 electrons, and the two across it 1.21 each on average; N3's p orbital along the axis of Vzz holds 1.55 electrons, and the two across it 1.25 each on average; N4's p orbital along the axis of Vzz holds 1.52 electrons, and the two across it 1.25 each on average. These counts move charge from anions to cations, so they compare only between sites with like neighbours, and to about 0.03 electron. In our tests such counts followed large changes of a gradient, but not always those of about 10%.", "Where the asymmetry is near 1, Vzz's sign and axis say little.", "The remaining notes are on the crystal's structure and ground state.", "Its volume ends 7% smaller than in the measured structure from which it began. The calculation leaves out thermal and zero-point expansion."]}, "run_times": {"this_property": ["r²SCAN+rVV10 single point with electric field gradients (63 atoms, 80 k-points): 49 s on 16 vCPUs (Intel Xeon).", "r²SCAN+rVV10 single point (63 atoms, 80 k-points): 69 s on 16 vCPUs (Intel Xeon).", "Together these used 31 vCPU-minutes."]}}